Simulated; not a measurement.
{"formula": "FeCrTeO6", "space_group": "P4_2nm", "property": "refractive index and optical absorption", "method": {"name": "r²SCAN+U by independent particles, moved to HSE06's gap, without excitons, local fields, phonons or spin–orbit coupling", "program": "dft", "known_error": "We have no test on magnets, and in our tests on 54 other crystals with direct gaps over 1.2 eV, it missed the refractive index measured below the gap by 3% on average."}, "notes": ["In a magnet one shift for all transitions is crude, and those within an ion's own shell, which colour many such crystals, are missing. If p, d or f levels of Te form a band edge, spin–orbit coupling mixes them, which can brighten a weak or forbidden transition, though not one that parity forbids, and can shrink the spread between polarisations.", "The onsets share the error of HSE06's gap. In our tests on 44 magnetic insulators of 3d metals, HSE06 missed the measured gap, mostly an edge of absorption, by 0.7 eV on average, and was usually too wide.", "The remaining notes are on the crystal's structure and ground state.", "In our tests on oxides, the gap in r²SCAN with a U missed measured ones by 0.5 eV on average, and was about as often too wide as too narrow.", "r²SCAN+U can choose the wrong magnetic order, or give one to a crystal that really has none."], "structure": {"cell": {"a": 4.592, "c": 9.066}, "sites": [["Fe", "2a", 0, 0, 0], ["Cr", "2a", 0, 0, 0.3295], ["Te", "2a", 0, 0, 0.6645], ["O", "4c", 0.1942, 0.1942, 0.8248], ["O", "4c", 0.202, 0.202, 0.1652], ["O", "4c", 0.1902, 0.1902, 0.5011]], "relaxed_in": "r²SCAN+U (U = 2.5 eV on Fe and 1 eV on Cr)", "starting_structure": "a calculated one from the Materials Project"}, "values": {"refractive_index_at_long_wavelengths": 2.15, "electronic_permittivity": 4.6, "refractive_index_at_589_nm": 2.23, "refractive_index_at_589_nm_by_polarisation": {"across c": 2.18, "along c": 2.33}, "birefringence_at_long_wavelengths": 0.141, "birefringence_at_589_nm": 0.149, "abbe_number": 17, "onset_of_direct_absorption_at_1_per_μm_eV": 3.07, "onset_above_band_gap_eV": 0.23, "onset_of_direct_absorption_at_10_per_μm_eV": 3.56, "direct_absorption_at_589_nm_per_μm": 0, "efficiency_of_an_ideal_solar_cell_0.5_μm_thick_by_direct_absorption_percent": 3.9}, "ground_state": {"method": "r²SCAN+U", "program": "dft", "energy_above_hull_meV_per_atom": 2, "magnetic_order": "ferrimagnetic"}, "notes_on_the_results": {"notes": ["Every transition is moved up by 1.17 eV, which makes the least direct gap 2.84 eV, as in HSE06. That is also its band gap.", "The transition across r²SCAN+U's least direct gap, at A, is forbidden or nearly so: its Kane energy 2|p|²/m is under 0.01 eV. The first transition at that point whose mean Kane energy is 1 eV or more lies 2.72 eV higher.", "Some polarisation reaches 1 per μm at 3.04 eV, and at 3.26 eV all of them do, a spread of 0.23 eV. By axis, it is first reached at 3.04 eV across c and 3.26 eV along c.", "Up to 10 eV, the mean ε₂, smoothed, has peaks of 1.7 at 3.7 eV, 3.5 at 5.4 eV and 6.0 at 7.1 eV.", "Sunlight (AM1.5G) offers 2.8 mA/cm² above the band gap of 2.84 eV, of which a film 500 nm thick on a mirror, with no reflection at its front, absorbs 1.7. With only the radiative loss of a perfect absorber with that gap, a film's efficiency would be 3.9%."]}, "run_times": {"this_property": ["HSE06 single point with band energies (18 atoms, 75 k-points, bands at 6 k-points, spin-polarised): 48 s on 16 vCPUs (AMD EPYC).", "r²SCAN+U single point with independent-particle optics, 2 runs (18 atoms, 192 k-points, spin-polarised): 1.7 min (1 k-point for the optics, 45 empty bands) and 32 min (66 empty bands) on 4 vCPUs (AMD EPYC).", "Together these used 2.5 vCPU-hours."]}}